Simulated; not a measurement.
{"formula": "Li4Dy3TmS8", "space_group": "R-3m", "property": "relaxed structure and formation energy", "method": {"name": "r²SCAN", "program": "our DFT code", "known_error": "On compounds of trivalent lanthanides with 4f in the core in our tests, it missed measured volumes by 1.5% and five formation enthalpies by 0.1 eV per atom on average. Its competing phases and elements may have used any of our builds. Put on one zero, their energies agreed within 0.13 meV per atom in nine of ten, but about one magnetic run in fifty ended in another state."}, "notes": ["A learned potential took the relaxation's first steps, and DFT finished it. No distortion of lower symmetry was looked for, except any that an order of spins or orbitals brings, so the crystal may be unstable against one.", "The hull is built from a list of measured and predicted phases of these elements, in the same method. Most of those were relaxed by a learned potential and then loosely by DFT, which in a few left the potential's cell as it was.", "A label such as Li1 counts that element's sites, in the structure's order.", "The formation energy is relative to bcc Li, hcp Dy (taken without spin, though weak 5d moments would lower that metal by about 20 meV per atom in r²SCAN with 4f frozen), hcp Tm (taken without spin, though weak 5d moments would lower that metal by about 25 meV per atom in r²SCAN with 4f frozen) and orthorhombic S₈.", "Our list of phases has no other structure of this formula, so none was compared.", "Dy and Tm are calculated as trivalent, with their 4f electrons held in the core, so those moments and levels are left out. Their PAW files are pslibrary's, regenerated with an added f projector that was set by agreement with VASP.", "Holding 4f in the core leaves false steps in formation energy from one lanthanide to the next. The energy above the hull mostly cancels these steps. A frozen 4f shell overstates the lanthanides' contraction. In our r²SCAN tests against measured cells, insulators' volumes were typically 2% too large with Pr or Nd and 1 to 2% too small with Dy to Tm, against 0.5% too large with Y, La or Lu. Tm's empty 4f level may really lie below the conduction band, and narrow the gap.", "The gap in r²SCAN is usually too narrow, unless a real 4f level lies inside it."], "caution": "Some of these results are doubtful; see the notes after them.", "values": {"formation_energy_eV_per_atom": -2.129, "energy_above_hull_meV_per_atom": 1, "band_gap_eV": 2.34, "density_g_per_cm3": 4.84, "volume_Å3_per_atom": 20.18, "magnetic_order_without_4f_moments": "none", "dimensions_of_bonding": 3, "is_polar": false, "nearest_neighbours_Å": {"Tm–S": 2.7, "Dy–S": 2.72, "Li–S": 2.72}, "neighbours": {"Li1": "6 S at 2.75 Å [LiS₆ octahedron]", "Li2": "6 S at 2.72 Å [LiS₆ octahedron]", "Dy": "6 S (2 at 2.72 and 4 at 2.73 Å) [DyS₆ octahedron]", "Tm": "6 S at 2.70 Å [TmS₆ octahedron]", "S1": "3 Li at 2.72 Å and 3 Dy at 2.72 Å", "S2": "1 Tm at 2.70 Å, 3 Li (2 at 2.72 and 1 at 2.75 Å) and 2 Dy at 2.73 Å"}, "shortest_distances_of_other_pairs_Å": {"Li–Dy": 3.81, "Li–Tm": 3.81, "Li–Li": 3.89, "Dy–Dy": 3.89, "Dy–Tm": 3.89}, "lowest_mixture_of_other_formulas": [{"formula": "LiDyS2", "space_group": "R-3m", "share_of_atoms": 0.75, "formation_energy_eV_per_atom": -2.126, "structure_is_from": "the Materials Project"}, {"formula": "LiTmS2", "space_group": "R-3m", "share_of_atoms": 0.25, "formation_energy_eV_per_atom": -2.141, "structure_is_by_analogy": true}], "energy_above_that_mixture_meV_per_atom": 1}, "structure": {"cell": {"a": 7.778, "c": 18.494}, "sites": [["Li", "3a", 0, 0, 0], ["Li", "9e", 0.5, 0, 0], ["Dy", "9d", 0.5, 0, 0.5], ["Tm", "3b", 0, 0, 0.5], ["S", "6c", 0, 0, 0.25], ["S", "18h", 0.1651, 0.8349, 0.5828]], "relaxed_in": "r²SCAN", "before_relaxation": {"source": "a calculated one from the Alexandria database", "space_group": "R-3m", "cell": {"a": 7.798, "c": 18.517}, "sites": [["Li", "3a", 0, 0, 0], ["Li", "9e", 0.5, 0, 0], ["Dy", "9d", 0.5, 0, 0.5], ["Tm", "3b", 0, 0, 0.5], ["S", "6c", 0, 0, 0.2503], ["S", "18h", 0.1652, 0.8348, 0.5831]]}}, "notes_on_the_results": {"notes": ["Through its 6 S, Li1 shares edges with 6 Li and 6 Dy, and corners with 6 Tm. Through its 6 S, Li2 shares edges with 6 Li, 4 Dy and 2 Tm, and corners with 6 Dy. Through its 6 S, Dy shares edges with 6 Li, 4 Dy and 2 Tm, and corners with 6 Li. Through its 6 S, Tm shares edges with 6 Li and 6 Dy, and corners with 6 Li.", "No moments survive from a start with parallel spins.", "Whether the band gap is direct is left open, since the calculated cell is nearly 4 copies of a smaller one, whose bands it folds together."]}, "run_times": {"relaxation_and_ground_state": ["The learned potential PET-OMat, first guess at the structure, which DFT may not use (16 atoms): 6 s on 4 vCPUs (Intel Xeon).", "Our DFT code, r²SCAN single point, 2 runs (16 atoms): 12 s (3×3×3 k-mesh, spin-polarised) and 21 s (5×5×5 k-mesh) on 4 vCPUs (Intel Xeon).", "Our DFT code, r²SCAN relaxation (16 atoms, 3×3×3 k-mesh, 6 steps): 14 s on 4 vCPUs (Intel Xeon).", "Our DFT code, r²SCAN single point with band energies (16 atoms, 3×3×3 k-mesh, bands at 49 k-points): 8 s on 16 vCPUs (Intel Xeon).", "Our DFT code, r²SCAN single point with band energies (16 atoms, 3×3×3 k-mesh, bands at 15 k-points): 18 s on 4 vCPUs (Intel Xeon).", "Together these used 6.9 vCPU-minutes."]}}